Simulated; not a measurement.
{"formula": "In6I5Cl", "space_group": "C2/m", "property": "orbital make-up of the electronic states", "method": {"name": "r²SCAN+rVV10, with Löwdin's projections of the states", "program": "our DFT code", "known_error": "In our tests on 61 crystals, our DFT code and VASP agreed within 0.05 eV on a centre and 1 point on a share nine times in ten, but another choice of orbitals often changes a share by 10 to 60% of itself, and typically moves a centre by 0.1 eV, or by 0.3 for an early metal's d and 0.7 for a metal's p."}, "notes": ["Our DFT code projects the states on free atoms' orbitals, made orthogonal by Löwdin's method, and our own script averages over energy, so counts and shares are approximate.", "A shell's centre is the mean energy of the middle 80% of its filled states, over all its element's atoms, and its marks are the means around their 10% and 90% points. Its count includes its share of the bonds, so a formally empty shell has one too.", "Energies are from the valence-band top, and states are counted down to −17 eV. A shell may have gaps between its marks, so its centre is a mean and needn't be a level. Weight in a distant band can pull a mark far out, and the centre too.", "The shares of the highest filled and the lowest empty state are means over any states that are degenerate with them. Those within 0.3 eV can differ, since a flatter band nearby can outweigh that state.", "The rest of the states lies in shells that aren't named, such as most elements' outer s, or in no orbital, as between the atoms.", "These states are calculated without spin–orbit coupling, which would split I 5p and In 5p."], "caution": "The crystal's structure or ground state is in some doubt; see the notes after the results.", "values": {"filled_shells": {"In 5s": {"electrons_per_atom": 1.9, "centre_eV": -3.57, "lower_mark_eV": -5.8, "upper_mark_eV": -0.9}, "In 5p": {"electrons_per_atom": 1.0, "centre_eV": null, "lower_mark_eV": null, "upper_mark_eV": -1.6}, "I 5p": {"electrons_per_atom": 5.2, "centre_eV": -2.87, "lower_mark_eV": -4.9, "upper_mark_eV": -1.3}, "Cl 3p": {"electrons_per_atom": 5.4, "centre_eV": -3.8, "lower_mark_eV": -5.5, "upper_mark_eV": -1.9}}, "shares_within_0.3_eV_of_the_valence_band_top_percent": {"In 5s": 46, "I 5p": 43, "In 5p": 5, "Cl 3p": 5, "the rest": 1}, "shares_within_0.3_eV_of_the_conduction_band_bottom_percent": {"In 5p": 77, "In 5s": 8, "I 5p": 4, "the rest": 11}, "shares_of_the_highest_filled_state_percent": {"In 5s": 49, "I 5p": 45, "Cl 3p": 5, "the rest": 1}, "shares_of_the_lowest_empty_state_percent": {"In 5p": 81, "In 5s": 7, "the rest": 12}}, "structure": {"cell": {"a": 7.511, "b": 15.915, "c": 8.234, "beta": 116.08}, "sites": [["In", "4i", 0.3131, 0, 0.7757], ["In", "8j", 0.2084, 0.3402, 0.7169], ["I", "2a", 0, 0, 0], ["I", "4g", 0, 0.3034, 0], ["I", "4h", 0, 0.1376, 0.5], ["Cl", "2d", 0, 0.5, 0.5]], "relaxed_in": "r²SCAN+rVV10", "starting_structure": "a calculated one from the Alexandria database"}, "ground_state": {"method": "r²SCAN+rVV10", "program": "our DFT code", "energy_above_hull_meV_per_atom": 61, "magnetic_order": "none"}, "notes_on_the_results": {"notes": ["Part of In 5p lies far down, among the s bands, which pull its lower mark down to −13.2 eV, and can pull its centre too, which comes out at −4.53 eV, so neither is given as a value.", "The remaining notes are on the crystal's structure and ground state.", "At its size, the gap in r²SCAN+rVV10 is typically 20 to 40% too narrow, by our tests, and can be under half the real one."]}, "run_times": {"this_property": ["Our DFT code, r²SCAN+rVV10 single point with density of states (12 atoms, 100 k-points, 648-point k-mesh for the density of states): 98 s on 16 vCPUs (Intel Xeon)."]}}